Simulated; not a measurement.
{"series": "CdCl₂ on one layer, antiparallel, on a common lattice", "what_changes": "the lower layer", "about": "These values are gathered from the members' own records, and the series may have further members that aren't given here. A pair of members is compared in the methods that have both. The methods disagree on it if two put it in opposite orders, each by more than any stated margin, and it's otherwise too close to tell if one is within that margin. Signs are counted likewise. A percentage is null where the mean size is within the margin. Agreement between methods doesn't show that they're right.", "quantities": [{"quantity": "the size of the change in the potential's step between the two hollow stackings, in mV", "methods_and_checks": ["Plane-wave PAW DFT in VASP, for free-standing layers with static nuclei, each in its method's own structure. Any values in HSE06 or the RPA are instead single points on the r²SCAN+rVV10 structures. Each layer's type of structure is assumed, and it may never have been made in that form. r²SCAN+rVV10's steps are 10% off measured ones in bilayers and 20% in thicker stacks, for BN and dichalcogenides. It puts MoS₂'s above those of WS₂, MoSe₂ and WSe₂, where the one study of all four puts it lowest. Barriers, binding energies and gaps weren't checked against measurements, and the one wall's width that was is 51% too large. "], "members": [{"member": "CdCl₂", "r²SCAN+rVV10": 29.6, "LDA": 16.9, "HSE06-D3(BJ)": 28.7}, {"member": "GaSe", "r²SCAN+rVV10": 23.1, "LDA": 26.7, "HSE06-D3(BJ)": 22.6}, {"member": "HfSe₂", "r²SCAN+rVV10": 14.0, "LDA": 52.0, "HSE06-D3(BJ)": 8.7}, {"member": "SnSe₂", "r²SCAN+rVV10": 7.1, "LDA": 7.3, "HSE06-D3(BJ)": 7.9}, {"member": "ZrSe₂", "r²SCAN+rVV10": 13.9, "LDA": 58.1, "HSE06-D3(BJ)": 7.8}], "agreement": {"margin": 1.0, "all methods": {"on_each_member's_sign": {"agree": 5, "disagree": 0}, "on_each_pair's_order": {"agree": 2, "disagree": 5, "too_close_to_tell": 3}}, "LDA against r²SCAN+rVV10": {"on_each_member's_sign": {"agree": 5, "disagree": 0}, "on_each_pair's_order": {"agree": 4, "disagree": 5, "too_close_to_tell": 1}, "mean_difference": 14.7, "mean_absolute_difference_as_percent_of_the_mean_size": 112.5, "mean_absolute_difference_in_changes_between_members_as_percent_of_their_mean_size": 279.7}, "HSE06-D3(BJ) against r²SCAN+rVV10": {"on_each_member's_sign": {"agree": 5, "disagree": 0}, "on_each_pair's_order": {"agree": 7, "disagree": 0, "too_close_to_tell": 3}, "mean_difference": -2.4, "mean_absolute_difference_as_percent_of_the_mean_size": 15.5, "mean_absolute_difference_in_changes_between_members_as_percent_of_their_mean_size": 34.3}}}, {"quantity": "the barrier to sliding out of the lower hollow, in meV per cell"}, {"quantity": "the binding energy, in meV/Å²"}, {"quantity": "the spacing in the lower hollow, in Å", "methods_and_checks": ["Plane-wave PAW DFT in VASP, for free-standing layers with static nuclei, each in its method's own structure. Any values in HSE06 or the RPA are instead single points on the r²SCAN+rVV10 structures. Each layer's type of structure is assumed, and it may never have been made in that form. r²SCAN+rVV10's steps are 10% off measured ones in bilayers and 20% in thicker stacks, for BN and dichalcogenides. It puts MoS₂'s above those of WS₂, MoSe₂ and WSe₂, where the one study of all four puts it lowest. Barriers, binding energies and gaps weren't checked against measurements, and the one wall's width that was is 51% too large. "], "members": [{"member": "CdCl₂", "r²SCAN+rVV10": 2.977, "LDA": 2.842}, {"member": "GaSe", "r²SCAN+rVV10": 3.176, "LDA": 3.018}, {"member": "HfSe₂", "r²SCAN+rVV10": 3.097, "LDA": 2.923}, {"member": "SnSe₂", "r²SCAN+rVV10": 3.132, "LDA": 2.954}, {"member": "ZrSe₂", "r²SCAN+rVV10": 3.077, "LDA": 2.899}], "agreement": {"margin": 0.005, "all methods": {"on_each_member's_sign": {"agree": 5, "disagree": 0}, "on_each_pair's_order": {"agree": 10, "disagree": 0}}, "LDA against r²SCAN+rVV10": {"on_each_member's_sign": {"agree": 5, "disagree": 0}, "on_each_pair's_order": {"agree": 10, "disagree": 0}, "mean_difference": -0.165, "mean_absolute_difference_as_percent_of_the_mean_size": 5.3, "mean_absolute_difference_in_changes_between_members_as_percent_of_their_mean_size": 23.4}}}, {"quantity": "the gap in the hollow that is lower in r²SCAN+rVV10, in eV", "methods_and_checks": ["Plane-wave PAW DFT in VASP, for free-standing layers with static nuclei, each in its method's own structure. Any values in HSE06 or the RPA are instead single points on the r²SCAN+rVV10 structures. Each layer's type of structure is assumed, and it may never have been made in that form. r²SCAN+rVV10's steps are 10% off measured ones in bilayers and 20% in thicker stacks, for BN and dichalcogenides. It puts MoS₂'s above those of WS₂, MoSe₂ and WSe₂, where the one study of all four puts it lowest. Barriers, binding energies and gaps weren't checked against measurements, and the one wall's width that was is 51% too large. "], "members": [{"member": "CdCl₂", "r²SCAN+rVV10": 4.447, "LDA": 3.704, "HSE06": 5.218}, {"member": "GaSe", "r²SCAN+rVV10": 2.215, "LDA": 1.802, "HSE06": 2.656}, {"member": "HfSe₂", "r²SCAN+rVV10": 1.008, "LDA": 0.382, "HSE06": 1.363}, {"member": "SnSe₂", "r²SCAN+rVV10": 1.115, "LDA": 0.704, "HSE06": 1.487}, {"member": "ZrSe₂", "r²SCAN+rVV10": 0.86, "LDA": 0.295, "HSE06": 1.222}]}]}